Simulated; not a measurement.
{"formula": "Co2SiO4", "space_group": "Pnma", "property": "the elastic constants, and the bulk, shear and Young's moduli", "method": {"name": "small strains, starting from the crystal as relaxed in rVV10", "program": "VASP 6.6.1", "run_in": "rVV10", "as_run": ["VASP strained the relaxed crystal, in rVV10."], "in_general": "The cell is strained slightly along each independent direction, its atoms are relaxed, and the elastic constants are read from the stresses, in the ground state's own method and magnetic order. The moduli are Hill's means for a dense polycrystal at 0 K. They say how a perfect crystal gives at first, and nothing of when it yields or breaks. Our DFT code, VASP or ABINIT gives the forces and stresses, and our own scripts fit the constants to them. Outside our DFT code they also relax the atoms, and they correct VASP's stress for its cutoff."}, "notes": ["VASP strained the relaxed crystal, in rVV10."], "structure": {"cell": {"a": 10.347, "b": 5.995, "c": 4.854}, "sites": [["Co", "4a", 0, 0, 0], ["Co", "4c", 0.2211, 0.25, 0.4917], ["Si", "4c", 0.4034, 0.25, 0.9304], ["O", "4c", 0.0512, 0.25, 0.7134], ["O", "4c", 0.4074, 0.25, 0.2677], ["O", "8d", 0.1662, 0.531, 0.2811]], "relaxed_in": "rVV10", "starting_structure": "a measured one from the Crystallography Open Database"}, "values": {"bulk_modulus_in_GPa": null, "shear_modulus_in_GPa": null, "Young's_modulus_in_GPa": null}, "notes_on_the_results": {"notes": ["Stiffness: no result. A strained cell's calculation didn't finish."]}, "run_times": {"this_calculation": ["The learned potential PET-OMat, finite-difference Hessian to precondition DFT's relaxation, 3 runs (28 atoms): 12 to 13 s each on 4 vCPUs (Intel Xeon), summing to 38 s.", "VASP, rVV10 relaxation in a fixed cell for the elastic constants, unfinished (28 atoms, 720 k-points, spin-polarised): 5.0 h on 32 vCPUs (Intel Xeon).", "Together these used 160 vCPU-hours."]}}